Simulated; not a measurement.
{"formula": "CaIrVO6", "space_group": "C2/c", "property": "effective masses", "method": {"name": "r²SCAN without spin–orbit coupling or phonons, as the bare bands' conductivity masses, averaged over each edge's carriers at 300 K", "program": "The DFT code and BoltzTraP2 26.3.1"}, "notes": ["A carrier's mass is the harmonic mean over directions.", "The distance to the next band is the least at one k-point, among the states within 0.1 eV of the edge.", "The masses are averaged over magnetic domains.", "Spin–orbit coupling on its heavy atoms can change the masses markedly.", "The moments are held in their order, which a real crystal may have lost at 300 K. Another order, even of nearly the same energy, can halve or double a heavy mass.", "The remaining notes are on the crystal's structure and ground state.", "With spin–orbit coupling a gap in r²SCAN is usually too narrow, so it needn't be nearer the real one than the gap without.", "The magnetic orders were compared without spin–orbit coupling, which is strong on Ir, and can change which is lowest.", "r²SCAN can choose the wrong magnetic order, or give one to a crystal that really has none."], "caution": "Some of these results are doubtful; see the notes after them.", "values": {"electron_mass_mₑ": 5.9, "electron_masses_by_direction_mₑ": {"along b": 3.7, "at 15° from the normal to the ab plane": 7.2, "at 15° from a": 10}, "electron_density_of_states_mass_mₑ": 5.2, "effective_density_of_conduction_states_at_300_K_per_cm3": 3e+20, "distance_to_the_next_conduction_band_of_its_spin_eV": 0.01, "hole_mass_mₑ": 4.8, "hole_masses_by_direction_mₑ": {"along b": 2.7, "at 30° from [101]": 5.9, "at 9° from [10−1]": 13}, "hole_density_of_states_mass_mₑ": 8.7, "effective_density_of_valence_states_at_300_K_per_cm3": 6.5e+20, "distance_to_the_next_valence_band_of_its_spin_eV": 0.0}, "structure": {"cell": {"a": 4.964, "b": 8.633, "c": 10.358, "beta": 92.41}, "sites": [["Ca", "4a", 0, 0, 0], ["Ir", "4e", 0, 0.3394, 0.25], ["V", "4e", 0, 0.64, 0.25], ["O", "8f", 0.1285, 0.4931, 0.6339], ["O", "8f", 0.172, 0.1799, 0.6527], ["O", "8f", 0.1855, 0.1765, 0.153]], "relaxed_in": "r²SCAN", "starting_structure": "a calculated one from the Alexandria database"}, "ground_state": {"method": "r²SCAN", "program": "dft", "energy_above_hull_meV_per_atom": 123, "magnetic_order": "antiferromagnetic"}, "notes_on_the_results": {"notes": ["The gap of these bands, 0.82 eV, is well under HSE06's, 1.94, so their edges may be other states than the real ones, or have other shapes.", "The magnetic cell is twice as large as the crystal's primitive cell. That folds the bands, so the next band can be the same one, brought from another wavevector.", "The remaining notes are on the crystal's structure and ground state.", "The crystal's relaxation began in space group P-31c with 18 atoms in the primitive cell, and didn't keep that symmetry.", "The pattern of the opposed spins is in doubt, since the order that was lowest in rougher runs seems to lack a change of structure by which the ground state gained.", "Against the structure on which the magnetic orders were first compared, the lowest one's relaxation strains the crystal by up to 2.3% and shifts atoms by up to 0.23 Å.", "The ground state's band edges weren't searched for again with spin–orbit coupling, so its gap with that may be too wide.", "Without a U, the gap in r²SCAN of a compound with moments on an open d shell can be several times too narrow."], "on_the_method": {"known_error": "We have no test on magnets or on bands as narrow as its electrons' and holes', whose masses depend strongly on the functional, and whose real carriers often hop as small polarons."}}, "run_times": {"this_property": ["r²SCAN single point with band energies, 5 runs (36 atoms, 96 k-points, spin-polarised): from 29 s (bands at 1 k-point) to 2.2 min (bands at 320 k-points) on 16 vCPUs (AMD EPYC), summing to 7.6 min.", "BoltzTraP2, band interpolation and Boltzmann transport (36 atoms, 20 bands, 338 irreducible k-points): 7 s on 4 vCPUs (AMD EPYC).", "Together these used 2.0 vCPU-hours."]}}